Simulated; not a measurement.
{"formula": "CaAg6Sn2", "space_group": "P4/mmm", "property": "optical response and colour of a metal", "method": {"name": "r²SCAN", "program": "dft", "known_error": "In our tests on 21 metals, its reflectance near 633 nm missed the measured one by 4 percentage points in the median, but by 19 to 28 in copper, TiN and AuAl₂, and in an earlier test by 38 in VN."}, "notes": ["The spectrum is that of independent particles, without local fields or spin–orbit coupling. The free electrons' damping isn't calculated, but taken as 0.1 eV. The transitions between bands are smeared by 0.1 eV, and their lifetimes, which would smooth peaks and dips, are left out.", "A reflectance is a flat surface's at normal incidence, and the colour is that of its mirror reflection in daylight. They and ε are means over polarisations. The film is free-standing and has that mean ε, and the sunlight is AM1.5G. The sphere is far smaller than the wavelength, and a value for a range is a mean over photon energy.", "r²SCAN puts the filled d bands of Ag too high, so any transitions from them begin too low, in a true metal by some tenths of an eV.", "The lowest plasmon is taken as the first energy at which ε₁ rises through zero with an ε₂ under 2, or under 5 if that zero is sharp. The strongest peak of energy loss can lie far higher. Over 8 eV ε₁ often grazes zero, so the plasmon can be many eV wide, and another zero could have counted. Its energy hasn't been tested against measurement.", "The remaining notes are on the crystal's structure and ground state.", "r²SCAN puts grey tin, the reference for Sn, about 0.1 eV per atom too far below white tin, the metal (against the real difference in Mehl et al., arXiv:2010.07168). So a metal's formation energy can be about 0.1 eV too high for each Sn atom, as our fit to measured intermetallics also finds, with a wide scatter. That changes its energy above the hull only where elemental Sn is a competing phase."], "values": {"unscreened_plasma_energy_of_free_electrons_eV": 5.49, "polarisation_of_plasmon_and_onset": "none, as they are those of the mean ε", "lowest_plasmon_eV": 9.74, "interband_onset_eV": null, "reflectance_percent": {"450 nm": 57, "550 nm": 63, "633 nm": 61, "650 nm": 62}, "permittivity_at_633_nm": {"ε1": -7.8, "ε2": 15}, "interband_ε2": {"0.5 eV": 33, "0.75 eV": 33, "1 eV": 34, "1.25 eV": 26, "1.5 eV": 17, "2 eV": 14, "3 eV": 8.6, "5 eV": 4.3}, "plasmonic_quality_−ε1/ε2_at_633_nm": 0.54, "colour_CIELAB": {"L*": 82, "a*": -3, "b*": 4, "C*": 5}, "sunlight_absorbed_by_an_opaque_piece_percent": 35, "daylight_through_a_10_nm_film_percent": 30, "width_of_hyperbolic_range_eV": 0.0, "absorption_of_a_small_sphere_in_water_um2_per_um3": {"400 to 700 nm": 20, "700 to 1350 nm": 6.6}, "mean_interband_ε2_from_800_to_2500_nm": 29}, "structure": {"cell": {"a": 4.57, "c": 9.257}, "sites": [["Ca", "1a", 0, 0, 0], ["Ag", "1b", 0, 0, 0.5], ["Ag", "1d", 0.5, 0.5, 0.5], ["Ag", "4i", 0, 0.5, 0.3163], ["Sn", "2h", 0.5, 0.5, 0.1498]], "relaxed_in": "r²SCAN", "starting_structure": "a calculated one from the Alexandria database"}, "ground_state": {"method": "r²SCAN", "program": "dft", "energy_above_hull_meV_per_atom": 58, "magnetic_order": "none"}, "notes_on_the_results": {"notes": ["With the transitions between bands, the lowest plasmon lies at 9.74 eV, where the mean ε₁ rises through zero and ε₂, with the free electrons' part, is 1.4.", "Up to 8 eV, the mean ε₂ of the transitions between bands has a local peak of 39 at 0.9 eV. It is already over 1 at 0.3 eV, the lowest energy that is looked at, so no onset is given. A clear window, in which it stays under 1 just above the plasmon, is looked for only where the plasmon lies under 5 eV.", "At 633 nm, by axis, ε is −2.1 + 15i across c and −19 + 14i along c. Depending on the polarisation, it reflects 52% across c and 78% along c, a contrast of 26 points.", "The absorption of a small sphere of it in water has no strong, clear peak between 0.5 and 5 eV, but rises to 117 μm² per μm³ by 5 eV. The sphere's plasmon needs ε₁ near −3.5 and a small ε₂.", "From 1.56 eV to 1.74 eV, ε₁ is negative for one polarisation and positive for another, and that is the widest of several such stretches. But to count as hyperbolic it has to be larger in size than ε₂ in both, and no such range is 0.05 eV wide. Within that stretch it comes nearest at 1.64 eV, where ε is 1.2 + 15i across c and −31 + 21i along c."]}, "run_times": {"this_property": ["r²SCAN single point with independent-particle optics (9 atoms, 294 k-points, 147-point k-mesh for the optics, 140 bands, k·p interpolation between the k-points): 84 s on 4 vCPUs (AMD EPYC)."]}}